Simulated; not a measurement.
{"formula": "Ag2HgGeTe2S2", "space_group": "C2", "property": "point defect", "of": {"defect": "S on Te's site"}, "method": {"name": "r²SCAN+rVV10 supercell at one k-point, searched from several starting structures in PBEsol, corrected for its size, and set against HSE06's band edges", "program": "VASP 6.6.1, with our DFT code for the band edges and the permittivity, and pydefect 0.10.1 for the correction", "known_error": "This sort of defect wasn't checked systematically, but donors' levels deeper than 0.1 eV were 0.4 eV from measured ones on average, and anion vacancies' 0.6 eV; formation energies were 0.5 eV off for Schottky and Frenkel pairs, nearly all in halides, and a like calculation of neutral oxygen vacancies was 0.8 eV off."}, "notes": ["An electron that might trap itself beside it wasn't sought. Only the nearest neighbours are listed, so longer bonds may be left out.", "The remaining notes are on the crystal's structure and ground state.", "r²SCAN+rVV10 puts Cu's and Ag's filled d levels too high, so such a compound's gap is typically 0.6 to 1.1 eV too narrow, and can close.", "With spin–orbit coupling a gap in r²SCAN+rVV10 is usually too narrow, so it needn't be nearer the real one than the gap without."], "caution": "Some of these results are doubtful; see the notes after them.", "structure": {"cell": {"a": 13.286, "b": 5.929, "c": 5.912, "beta": 114.69}, "sites": [["Ag", "4c", 0.245, 0, 0.3191], ["Hg", "2a", 0, 0.4226, 0], ["Ge", "2b", 0, 0.9197, 0.5], ["Te", "4c", 0.139, 0.1829, 0.8427], ["S", "4c", 0.1063, 0.7268, 0.3582]], "relaxed_in": "r²SCAN+rVV10", "starting_structure": "a calculated one from the Open Quantum Materials Database"}, "values": {"stable_charges": null, "transition_levels": null, "formation_energy_with_fermi_level_at_valence_band_top_eV": null, "formation_energy_with_fermi_level_in_mid_gap_eV": null}, "ground_state": {"method": "r²SCAN+rVV10", "program": "our DFT code", "energy_above_hull_meV_per_atom": 47, "magnetic_order": "none"}, "notes_on_the_results": {"notes": ["Charges from +2 to −2 were calculated, in a supercell of 48 atoms whose images lie 11.2 Å apart. There, at one mean-value k-point, away from Γ, VASP relaxed 16 defect structures with PBEsol, and then, with r²SCAN+rVV10, the best at each charge that the defect held. A relaxation stops, often at its first step in the second functional, once it is predicted to gain under 4 meV more in the first or 8 meV in the second, and that gain is counted. One that runs out of steps may have up to 50 meV left. The size correction (after Kumagai and Oba) uses a static permittivity of 12.4 to 16.5 by axis, from our DFT code's perturbation theory with r²SCAN. That functional gives this crystal a direct gap of only 0.45 eV, so the permittivity is a rough one, from a coarse k-mesh that avoids the points of high symmetry.", "The band edges are HSE06's, by our DFT code, 0.9 eV apart. Aligned by the mean electrostatic potential, HSE06's valence-band top lies 0.31 eV below r²SCAN+rVV10's, and its conduction-band bottom 0.15 eV above r²SCAN+rVV10's, whose gap is 0.40 eV with the supercell's settings. These values leave out spin–orbit coupling, which narrows the ground state's gap by 0.11 eV. Unless it is said below, a deep level stays put while those edges move, so its depth changes by that edge's shift.", "The defect's levels aren't settled, since at a charge of +2 the whole cell rearranged. Started from the same rearrangement, the perfect supercell gains nothing that matters in PBEsol, so the rearrangement is the defect's own, and reaches too far for this cell.", "The study goes on without counting those runs of the defect, so none of the numbers below is settled. That leaves no calculated state at a charge of +2, though one there may be stable. It may lie far lower, so any formation energy below may be far too high, and any charge beyond those that were calculated is a guess. The states that are counted give no level in the gap.", "At a charge of 0, it has 1 Ge at 2.29 Å, 2 Ag at 2.55 to 2.64 Å and 1 Hg at 2.59 Å, where Te had 1 Ge at 2.61 Å, 1 Hg at 2.78 Å and 2 Ag at 2.79 to 2.84 Å.", "Formation energy, not settled: 0.11 eV with the Fermi level in mid-gap (0.11 eV at the valence-band top and 0.11 eV at the conduction-band bottom), under the conditions of growth that favour the defect most, with chemical potentials, counted from the elements at 0 K, of −0.32 eV for S and 0.00 eV for Te, in equilibrium with solid Ag₂Te from the Materials Project, solid GeS₂ from the Materials Project and solid Ag₂GeS₃ from our own calculations. Under the conditions that favour it least, it costs 0.15 eV more. These energies put the crystal 47 meV per atom above its competing phases of other formulas, so it is taken as level with them, which narrows the chemical potentials' range or fixes them.", "At a charge of +2 at least one starting structure didn't settle, or rearranged the whole cell, and is left out.", "These further numbers aren't settled. A state at a charge of +2 isn't counted, since the whole cell rearranged. If it is counted, then by r²SCAN+rVV10's own states, at +2, 0 and −2, the uncounted state at a charge of +2 misses being stable by 1.60 eV."]}, "run_times": {"this_property": ["Our DFT code, r²SCAN single point, 2 runs (8 atoms): 6 s (48 k-points) and 11 s (200 k-points) on 4 vCPUs.", "Our DFT code, r²SCAN single point with band energies, 4 runs (8 atoms): from 11 s (120 k-points, bands at 10 k-points) to 35 s (120 k-points, bands at 179 k-points) on 4 vCPUs (Intel Xeon), summing to 83 s.", "Our DFT code, HSE06 single point with band energies (8 atoms, 75 k-points, bands at 3 k-points): 81 s on 16 vCPUs (AMD EPYC).", "Our DFT code, HSE06 single point (8 atoms, 75 k-points): 70 s on 16 vCPUs (AMD EPYC).", "Our DFT code, r²SCAN DFPT permittivity and Born charges with their ground state (8 atoms, 42 k-points): 4.3 min on 4 vCPUs (Intel Xeon 6975P-C).", "Our DFT code, r²SCAN DFPT Γ-point phonons with their ground state (8 atoms, 42 k-points): 33 min on 4 vCPUs (Intel Xeon 6975P-C).", "pydefect, finite-size charge corrections, 15 runs: 2 to 3 s each on 4 vCPUs (AMD EPYC), summing to 43 s.", "Its runs, timed or not, include those on the perfect crystal, and any on an element, but not those behind its hull of competing phases."]}}